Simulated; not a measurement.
{"formula": "Si7C", "space_group": "P-43m", "property": "lattice thermal conductivity", "of": {"temperature_K": 600}, "method": {"name": "the phonons' Boltzmann equation with three-phonon, four-phonon and isotope scattering but none by electrons, and wave-like tunnelling between branches, on forces from r²SCAN", "program": "The DFT code, phono3py 4.13 and FourPhonon 1.3, with our own scripts for the force constants", "known_error": "In our test of r²SCAN near 300 K on 44 crystals that are bonded in three dimensions, it lay typically 13% above single crystals' measured values and 50% above polycrystals', and one in ten was off by a factor of 2. None of those was a metal or a magnet, or held hydrogen."}, "notes": ["The conductivity is the ordered model's. Scattering by disorder is left out, so the disordered alloy's may be several times lower, above all where it mixes unlike masses.", "The conductivity is a mean over directions, for the perfect lattice as it is at 0 K, whether or not that survives to this temperature.", "The force constants were fitted to the forces in 78 randomly displaced supercells, without the long-range forces of Born charges, which need a gap.", "In r²SCAN the crystal has no gap, or one of under 0.1 eV. Heat that electrons carry, which is most of a good metal's, is left out, and so is their scattering of phonons. In our test, InAs, InSb and black phosphorus, whose calculated gaps are under 0.1 eV, came within 13% of their measured conductivities. Cu, TiC and θ-TaN came within 15% of the lattice's part in published calculations that have that scattering, but W was 4 times as high. Al was about 2 to 3.5 times as high as published even without it. TiN, HfN, TaC and NbC, which were checked for their high values, were 4 to 9 times as high as published lattice parts.", "The strongest bonds set the cubic forces' share, which says little of a loosely held atom.", "The carriers' medians are weighted by the heat that each mode carries, and that of the free path needn't be the product of the other two. These medians follow whichever modes still carry the heat, so more scattering can raise them.", "Branches are counted from the lowest at each wavevector.", "The phonons' mesh has 1,331 wavevectors, and a listed mode's share of the heat is that of all its equivalent wavevectors together. The modes nearest Γ also stand for the longer waves that the mesh misses, so their shares, and those of the lowest frequencies, depend on the mesh.", "Tunnelling between branches is in the conductivity, and is left out of the shares of the heat and of the medians. Tunnelling isn't calculated again for any figure in grains, with one isotope or without four-phonon scattering.", "The grains' walls are taken to scatter every phonon.", "The heat capacity and the diffusivity too are the vibrations' alone.", "The supercells' electrons are smeared by 0.2 eV, which weakens any anomaly that comes from the Fermi surface.", "Wavevectors q are in the reciprocal axes of the conventional cell."], "values": {"conductivity_W_per_m_K": 37, "isotopically_pure_conductivity_W_per_m_K": 37, "conductivity_in_100_nm_grains_W_per_m_K": 19, "lattice_thermal_diffusivity_mm2_per_s": 17, "isochoric_heat_capacity_MJ_per_m3_K": 2.22, "heat_carriers": {"median_free_path_nm": 97, "median_speed_km_per_s": 4.7, "median_lifetime_ps": 16, "percent_of_heat_capacity_that_carries_half_the_heat": 1.7}, "frequency_below_which_heat_is_carried_cm-1": {"50%": 118, "90%": 214}, "percent_of_heat_by_frequency_cm-1": {"0 to 50": 11, "50 to 100": 31, "100 to 150": 25, "150 to 200": 18, "200 to 250": 9, "250 to 300": 1, "over 300": 5}, "percent_of_heat_by_branch": {"1": 28, "2": 23, "3": 21, "4": 2, "5": 5, "6": 6, "7 to 24": 14}, "modes_that_carry_the_most_heat": [{"branch": 3, "at": "q = (1/11, 0, 0)", "equivalent_wavevectors": 6, "frequency_cm-1": 52, "speed_km_per_s": 8.8, "lifetime_ps": 110, "percent_of_heat": 6.0}, {"branch": 1, "at": "q = (1/11, 1/11, 0)", "equivalent_wavevectors": 12, "frequency_cm-1": 40, "speed_km_per_s": 4.7, "lifetime_ps": 230, "percent_of_heat": 6.0}, {"branch": 3, "at": "q = (1/11, 1/11, 0)", "equivalent_wavevectors": 12, "frequency_cm-1": 78, "speed_km_per_s": 9.0, "lifetime_ps": 38, "percent_of_heat": 3.6}, {"branch": 2, "at": "q = (1/11, 0, 0)", "equivalent_wavevectors": 6, "frequency_cm-1": 35, "speed_km_per_s": 5.9, "lifetime_ps": 110, "percent_of_heat": 2.7}, {"branch": 1, "at": "q = (1/11, 0, 0)", "equivalent_wavevectors": 6, "frequency_cm-1": 35, "speed_km_per_s": 5.9, "lifetime_ps": 110, "percent_of_heat": 2.7}, {"branch": 2, "at": "q = (1/11, 1/11, 0)", "equivalent_wavevectors": 12, "frequency_cm-1": 50, "speed_km_per_s": 6.0, "lifetime_ps": 59, "percent_of_heat": 2.5}, {"branch": 1, "at": "q = (2/11, 1/11, 0)", "equivalent_wavevectors": 24, "frequency_cm-1": 67, "speed_km_per_s": 5.3, "lifetime_ps": 47, "percent_of_heat": 2.4}, {"branch": 3, "at": "q = (2/11, 1/11, 0)", "equivalent_wavevectors": 24, "frequency_cm-1": 118, "speed_km_per_s": 8.3, "lifetime_ps": 18, "percent_of_heat": 2.2}], "heat_capacity_weighted_anharmonic_linewidth_percent_of_frequency": 0.98, "cubic_forces_at_classical_thermal_displacements_percent_of_harmonic": 20, "four_phonon_percent_of_heat_carrying_phonons_scattering": 10, "tunnelling_percent_of_conductivity": 1}, "structure": {"cell": {"a": 5.172}, "sites": [["Si", "3c", 0, 0.5, 0.5], ["Si", "4e", 0.2249, 0.2249, 0.2249], ["C", "1a", 0, 0, 0]], "relaxed_in": "r²SCAN", "starting_structure": "an ordered model of a disordered alloy, made by putting other elements into a structure from the Materials Project or the Crystallography Open Database and relaxing it with the learned potential PET-OMat"}, "ground_state": {"method": "r²SCAN", "program": "dft", "energy_above_hull_meV_per_atom": 261, "magnetic_order": "none"}, "notes_on_the_results": {"notes": ["The conductivity would be 12% higher without four-phonon scattering, and 1% lower in the relaxation-time approximation.", "Our own correction for the longest sound waves, which phono3py's mesh samples poorly, gives 10% of the conductivity.", "A separate calculation of its harmonic spectrum, by frozen waves, found no imaginary mode at its own wavevectors."]}, "run_times": {"this_property": ["Drawing of randomly displaced supercells: 1 s on 4 vCPUs (AMD EPYC).", "r²SCAN single point, 82 runs: from 5 s (24 atoms, 48 k-points) to 19 s (40 atoms, 60 k-points) on 16 vCPUs (AMD EPYC), summing to 13 min.", "phono3py and FourPhonon, phonon Boltzmann transport with three-phonon scattering and randomly sampled four-phonon processes, after a fit of force constants to given forces (8 atoms, 1,331 three-phonon q-points): 57 s on 16 vCPUs (AMD EPYC).", "Together these used 3.8 vCPU-hours."]}}